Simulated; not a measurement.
{"formula": "LaCoO3", "space_group": "C2/c", "property": "a calculation that gave no result", "of": {"calculation": "the electrons' response", "settings": {"functional": "hse06"}}, "method": {"name": "the electrons' response in HSE06, for the crystal as relaxed in r²SCAN+U (U = 2.3 eV on Co)", "program": "dft"}, "notes": ["The remaining notes are on the crystal's structure and ground state.", "In our tests on oxides, the gap in r²SCAN with a U missed measured ones by 0.5 eV on average, and was about as often too wide as too narrow.", "r²SCAN+U can choose the wrong magnetic order, or give one to a crystal that really has none."], "caution": "The crystal's structure or ground state is in some doubt; see the notes after the results.", "structure": {"cell": {"a": 9.468, "b": 5.559, "c": 5.403, "beta": 123.43}, "sites": [["La", "4e", 0, 0.2512, 0.25], ["Co", "4c", 0.25, 0.25, 0], ["O", "4e", 0, 0.6824, 0.25], ["O", "8f", 0.2166, 0.0373, 0.6918]], "relaxed_in": "r²SCAN+U (U = 2.3 eV on Co)", "starting_structure": "a measured one from the Crystallography Open Database"}, "ground_state": {"method": "r²SCAN+U", "program": "dft", "energy_above_hull_meV_per_atom": 7, "magnetic_order": "antiferromagnetic", "kind_of_order_is_decided_in_this_method": false}, "notes_on_the_results": {"notes": ["The electrons did not reach self-consistency.", "The remaining notes are on the crystal's structure and ground state.", "Its volume ends 7% larger than in the measured structure from which it began, which is beyond the usual error.", "The crystal lies 7 meV per atom above another structure of this formula, one from the Materials Project in space group R-3c."]}, "run_times": {"this_calculation": ["HSE06 single point, with its SCF unconverged, 2 runs (10 atoms, 48 k-points, spin-polarised): 46 to 83 s each on 16 vCPUs (AMD EPYC)."]}}